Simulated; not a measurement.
{"formula": "Sr2VO3(PO4)", "space_group": "Cm", "property": "refractive index and optical absorption", "method": {"name": "r²SCAN by independent particles, moved to HSE06's gap, without excitons, local fields, phonons or spin–orbit coupling", "program": "dft", "known_error": "In our tests on 54 crystals with direct gaps over 1.2 eV, it missed the refractive index measured below the gap by 3% on average, while Abbe numbers were about a quarter too high, and absorption near the edge was often only half the measured."}, "notes": ["The onsets share the error of HSE06's gap. In our tests on 35 oxides of early transition metals to which it gave over 4 eV, HSE06's gap was always wider than the measured one, mostly an edge of absorption, by 1.0 eV on average.", "Coordinates of k are in the reciprocal axes of the conventional cell.", "The remaining notes are on the crystal's structure and ground state.", "In our tests on thirteen oxides of pentavalent V, the gap in r²SCAN was from 13% narrower than the measured one to 30% wider, and more often wider."], "structure": {"cell": {"a": 7.415, "b": 9.676, "c": 4.862, "beta": 100.67}, "sites": [["Sr", "4b", 0, 0.1964, 0], ["V", "2a", 0.2993, 0, 0.5773], ["P", "2a", 0.7253, 0, 0.412], ["O", "2a", 0.1497, 0, 0.2742], ["O", "2a", 0.5287, 0, 0.5021], ["O", "2a", 0.8671, 0, 0.6824], ["O", "4b", 0.2346, 0.3686, 0.2395], ["O", "4b", 0.267, 0.1428, 0.7602]], "relaxed_in": "r²SCAN", "starting_structure": "a calculated one from the Open Quantum Materials Database"}, "values": {"refractive_index_at_long_wavelengths": 1.74, "electronic_permittivity": 3.03, "refractive_index_at_589_nm": 1.77, "refractive_index_at_589_nm_by_polarisation": {"at 24° from a": 1.74, "at 35° from c": 1.78, "along b": 1.79}, "birefringence_at_long_wavelengths": 0.043, "birefringence_at_589_nm": 0.043, "abbe_number": 34, "onset_of_direct_absorption_at_1_per_μm_eV": 5.13, "onset_above_band_gap_eV": 0.14, "onset_of_direct_absorption_at_10_per_μm_eV": 5.34, "direct_absorption_at_589_nm_per_μm": 0, "efficiency_of_an_ideal_solar_cell_0.5_μm_thick_by_direct_absorption_percent": 0.0}, "ground_state": {"method": "r²SCAN", "program": "dft", "energy_above_hull_meV_per_atom": 37, "magnetic_order": "none"}, "notes_on_the_results": {"notes": ["Every transition is moved up by 1.30 eV, which makes the least direct gap 5.06 eV, as in HSE06. The band gap in HSE06 is 4.99 eV, and without phonons nothing is absorbed between the two.", "The transition across r²SCAN's least direct gap, at the zone-boundary point k = (0, 1, 0.5), is forbidden or nearly so: its Kane energy 2|p|²/m is under 0.01 eV. No transition at that point up to 3.0 eV higher has a mean Kane energy of 1 eV.", "The polarisations' onsets lie close together: their spread, from where one reaches 1 per μm to where all do, is 0.07 eV.", "Up to 12 eV, the mean ε₂, smoothed, has 6 peaks, of which the lowest in energy and the most prominent are 3.0 at 5.6 eV, 3.2 at 7.4 eV, 3.2 at 9.1 eV and 3.0 at 9.7 eV."]}, "run_times": {"this_property": ["HSE06 single point with band energies (11 atoms, 36 k-points, bands at 6 k-points): 26 s on 16 vCPUs (AMD EPYC).", "r²SCAN single point with independent-particle optics, 2 runs (11 atoms, 96 k-points): 26 s (1 k-point for the optics, 36 empty bands) and 3.2 min (51 empty bands) on 4 vCPUs (AMD EPYC).", "Together these used 22 vCPU-minutes."]}}